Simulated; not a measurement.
{"material": "amorphous Sn₈₀In₂₀ oxide", "family": "amorphous oxide semiconductors", "design": {"base": "Sn", "second": "In", "second_percent": 20, "third": null, "third_percent": 0, "fourth": null, "fourth_percent": 0}, "nominal_atomic_percent": {"In": 6.9, "O": 65.52, "Sn": 27.59}, "method": "One cell of this glass, which learned potentials quenched from the melt and DFT then relaxed. One cell's values scatter about the glass's. Springs kept the hot anions from pairing. So fast a quench leaves more disorder than a real glass has, and the composition may really crystallise or unmix. VASP then calculated the cells in r²SCAN+rVV10 at one k-point, without spin. A cell counts as relaxed if no force is over 0.15 eV/Å. A learned potential proposes how the ions follow a strain or a field, and directions in which it slides are pinned. That can leave one cell's modulus a fifth too high. The moduli are Voigt's averages, an upper bound. Neighbours are counted within 1.32 times the cation's usual distance to its three nearest anions, and their means are over the cations. The mean bond length averages each kind of bond's median. The formation energy is from the elements' crystals and molecules, whose runs had their own cutoff and k-meshes, with no correction. The electrons' responses are plain r²SCAN's. ε∞ is from our DFT code, by perturbation theory on a 3×3×3 mesh, with the cells as VASP had relaxed them. The ions' part of κ is VASP's, with Born charges from a finite field at one k-point. The spectrum is VASP's, of independent electrons on a 3×3×3 mesh, with the empty bands raised by HSE06's shift. Tauc's line is fitted where α is 30,000 to 200,000 per cm, and no gap is given where it ends well below the cells' lowest transitions. The index is at 633 nm, from our DFT code's ε∞, with that spectrum's dispersion.", "check_against_measurements": {"summary": "Against measurements on dense films and bulk glasses of oxides and oxynitrides, this method's mean error, and its root-mean-square error in a change, were: density 1% low and 5% (45 cases); Young's modulus 18% low and 21% (29 cases); index 1% high and 3% (34 cases); dielectric constant κ 3% low and 37% (76 cases); Tauc gap 13% low and 23% (31 cases, and 1 with no value). Over amorphous materials of all sorts, they were 1% high and 2% for 50 bond lengths, and 1% high and 13% for 53 coordination numbers. No formation energy or thermal conductivity was compared. Those cases had ε∞ from VASP's finite field at one k-point, so the index and κ with our DFT code's ε∞ haven't been compared with measurements.", "properties": {"density": {"bar": "met", "least_change_taken_as_resolved": "12%"}, "Young's modulus": {"bar": "missed, with an error in a change of 21% (23% among films), against a bar of 11% and 64% for predicting no change", "least_change_taken_as_resolved": "26%"}, "refractive index": {"bar": "missed, with an error in a change of 4.1% among films, against a bar of 3.5% and 19% for predicting no change", "least_change_taken_as_resolved": "7%"}, "dielectric constant κ": {"bar": "missed, with an error in a change of 37% (45% among films), against a bar of 15% and 90% for predicting no change", "least_change_taken_as_resolved": "57%"}, "mean bond length": {"bar": "missed, with an error in a change of 2.7% among films, against a bar of 2% and 22% for predicting no change", "least_change_taken_as_resolved": "4%"}, "mean coordination number": {"bar": "missed, with an error in a change of 13% (15% among films), against a bar of 10% and 69% for predicting no change", "least_change_taken_as_resolved": "17%"}}}, "atoms_in_the_cell": {"In": 6, "O": 65, "Sn": 28}, "density_g_per_cm3": 6.415, "youngs_modulus_gpa": 111.34, "mean_coordination": 5.794, "mean_bond_length_angstrom": 2.084, "formation_energy_ev_per_atom": -1.718, "static_dielectric_constant": 13.119, "refractive_index": 2.142, "bulk_modulus_gpa": 107.547, "shear_modulus_gpa": 41.937, "electronic_dielectric_constant": 4.297, "hse06_gap_between_levels_at_gamma_ev": 2.067, "failures": [], "structure_from_the_learned_potential": {"cubic_cell_side_angstrom": 10.957, "positions_angstrom": {"In": [[6.225, 10.543, 3.865], [5.517, 8.064, 1.221], [5.314, 7.582, 4.861], [1.378, 9.223, 7.942], [10.29, 6.872, 7.071], [0.709, 6.093, 10.338]], "O": [[1.621, 6.983, 1.177], [6.077, 9.062, 10.342], [6.8, 1.566, 9.851], [1.017, 4.285, 0.397], [3.24, 9.052, 9.373], [8.878, 7.533, 8.919], [2.564, 5.979, 4.003], [0.801, 9.855, 1.002], [0.198, 3.721, 5.213], [8.2, 3.287, 4.197], [10.322, 6.786, 4.9], [4.175, 6.129, 8.053], [8.019, 5.959, 3.751], [5.376, 6.754, 2.844], [4.399, 9.474, 4.629], [10.608, 2.672, 2.522], [7.829, 0.777, 4.442], [4.968, 3.587, 8.782], [6.252, 6.295, 9.221], [1.61, 8.778, 3.636], [6.165, 4.382, 0.287], [10.34, 1.075, 4.379], [4.811, 0.895, 0.424], [3.642, 9.172, 1.524], [4.46, 0.73, 3.1], [9.663, 0.126, 1.93], [3.085, 4.312, 6.401], [0.409, 2.697, 8.356], [6.562, 9.783, 1.954], [10.692, 5.279, 2.856], [5.119, 5.668, 5.323], [10.347, 8.864, 7.24], [5.199, 8.507, 7.06], [2.843, 1.868, 8.73], [7.274, 6.781, 0.973], [5.168, 3.92, 2.75], [9.757, 5.804, 0.14], [8.615, 10.438, 10.504], [5.814, 0.599, 5.739], [8.245, 4.026, 1.656], [2.377, 1.93, 5.429], [8.144, 10.395, 7.293], [7.091, 8.63, 4.544], [8.422, 4.236, 9.389], [0.945, 7.97, 9.672], [1.571, 7.342, 6.857], [8.865, 2.052, 6.719], [2.688, 3.125, 3.038], [0.268, 0.168, 6.805], [10.907, 10.489, 9.304], [5.081, 3.128, 5.374], [5.172, 0.097, 8.531], [0.215, 5.349, 8.261], [9.695, 9.59, 4.551], [9.649, 2.393, 0.015], [2.697, 10.561, 6.959], [6.987, 3.759, 7.057], [1.337, 1.433, 0.208], [10.219, 8.049, 2.52], [3.687, 3.207, 0.081], [4.204, 6.924, 10.777], [1.558, 0.408, 3.159], [2.501, 4.853, 9.422], [9.142, 5.142, 6.554], [7.341, 1.558, 1.545]], "Sn": [[1.012, 6.849, 3.109], [2.213, 5.648, 7.54], [10.58, 0.428, 0.101], [6.999, 2.343, 5.678], [1.741, 2.974, 10.051], [6.692, 5.282, 2.262], [4.949, 7.956, 9.009], [8.822, 7.848, 3.945], [9.452, 0.131, 5.962], [9.597, 3.635, 7.787], [2.201, 8.658, 0.168], [4.737, 1.705, 9.508], [3.116, 10.138, 3.199], [10.227, 4.149, 1.247], [4.208, 2.306, 1.862], [3.746, 4.393, 4.32], [8.029, 6.223, 10.137], [1.662, 1.451, 7.149], [0.022, 9.957, 2.97], [7.684, 2.971, 10.906], [1.024, 2.277, 4.026], [9.595, 4.791, 4.575], [8.871, 1.711, 2.968], [4.645, 10.401, 6.782], [6.746, 10.865, 0.259], [9.175, 9.543, 8.756], [4.572, 5.059, 10.102], [5.162, 4.501, 6.97]]}}, "structure_relaxed_by_dft": {"cubic_cell_side_angstrom": 10.936, "positions_angstrom": {"In": [[6.212, 10.527, 3.852], [5.505, 8.045, 1.226], [5.302, 7.56, 4.864], [1.376, 9.222, 7.927], [10.262, 6.871, 7.055], [0.714, 6.084, 10.314]], "O": [[1.633, 6.962, 1.179], [6.072, 9.038, 10.316], [6.793, 1.557, 9.819], [1.017, 4.275, 0.399], [3.234, 9.028, 9.353], [8.847, 7.528, 8.893], [2.551, 5.948, 4.022], [0.806, 9.837, 0.996], [0.192, 3.711, 5.22], [8.173, 3.288, 4.194], [10.295, 6.785, 4.885], [4.161, 6.133, 8.021], [7.996, 5.947, 3.74], [5.353, 6.735, 2.844], [4.383, 9.448, 4.621], [10.585, 2.667, 2.508], [7.814, 0.772, 4.43], [4.966, 3.58, 8.766], [6.239, 6.272, 9.193], [1.605, 8.752, 3.637], [6.144, 4.364, 0.293], [10.311, 1.089, 4.376], [4.8, 0.89, 0.419], [3.637, 9.16, 1.527], [4.449, 0.723, 3.09], [9.645, 0.134, 1.926], [3.075, 4.282, 6.409], [0.42, 2.694, 8.339], [6.568, 9.755, 1.952], [10.679, 5.261, 2.857], [5.122, 5.641, 5.304], [10.324, 8.867, 7.216], [5.212, 8.481, 7.042], [2.848, 1.866, 8.715], [7.255, 6.76, 0.972], [5.168, 3.891, 2.761], [9.74, 5.802, 0.141], [8.602, 10.414, 10.491], [5.802, 0.604, 5.733], [8.228, 4.013, 1.657], [2.391, 1.937, 5.396], [8.117, 10.384, 7.286], [7.071, 8.611, 4.528], [8.404, 4.234, 9.372], [0.92, 7.971, 9.655], [1.556, 7.333, 6.85], [8.853, 2.048, 6.72], [2.673, 3.118, 3.017], [0.284, 0.183, 6.774], [10.89, 10.497, 9.278], [5.072, 3.109, 5.379], [5.163, 0.081, 8.522], [0.201, 5.333, 8.247], [9.669, 9.57, 4.531], [9.638, 2.389, 10.928], [2.703, 10.547, 6.943], [6.982, 3.763, 7.051], [1.356, 1.422, 0.215], [10.19, 8.033, 2.484], [3.674, 3.209, 0.087], [4.191, 6.907, 10.764], [1.546, 0.405, 3.156], [2.501, 4.853, 9.405], [9.116, 5.14, 6.543], [7.318, 1.553, 1.539]], "Sn": [[1.014, 6.83, 3.11], [2.201, 5.636, 7.52], [10.565, 0.434, 0.105], [6.989, 2.338, 5.675], [1.737, 2.967, 10.033], [6.669, 5.264, 2.266], [4.942, 7.934, 8.989], [8.797, 7.834, 3.909], [9.437, 0.124, 5.952], [9.588, 3.632, 7.776], [2.202, 8.637, 0.166], [4.736, 1.7, 9.484], [3.102, 10.116, 3.203], [10.206, 4.149, 1.242], [4.195, 2.301, 1.857], [3.731, 4.354, 4.331], [8.013, 6.215, 10.116], [1.681, 1.461, 7.123], [0.017, 9.932, 2.958], [7.67, 2.962, 10.879], [1.012, 2.273, 4.011], [9.573, 4.785, 4.571], [8.844, 1.717, 2.962], [4.649, 10.373, 6.766], [6.734, 10.837, 0.257], [9.156, 9.533, 8.744], [4.553, 5.041, 10.094], [5.16, 4.506, 6.965]]}}, "run_times": ["melt and quench on the learned potential PET-MAD-S 1.6, 6 runs (96 to 104 atoms): 1,896 to 4,883 s each on 16 vCPUs (AMD EPYC, Intel Xeon).", "r²SCAN response to a field in our DFT code, 4 runs (96 to 104 atoms): 28 to 31 s each on one H100."]}